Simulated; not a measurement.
{"formula": "TbMoO4F", "space_group": "P2_1/c", "property": "phonon spectrum", "method": {"name": "harmonic phonons by finite displacements in r²SCAN", "program": "Our DFT code for the forces and phonopy 4.13 for the interpolation, with our own scripts for the force constants and sums", "known_error": "In our tests of r²SCAN on insulators without moments, the highest optical frequency at Γ, without any longitudinal shift, was typically 1.3% from the measured one (91 crystals) and the entropy at 298 K 1.2% (62), with nine in ten within about 6 and 4%, but one soft polar mode was 30% too low."}, "notes": ["The force constants are from frozen waves at 8 distinct wavevectors, on a superlattice that is at least 10 Å across.", "The LO–TO splitting is from Born charges and ε∞ found by perturbation theory in our DFT code with r²SCAN.", "The optical frequencies at Γ are without the shift of the longitudinal modes.", "The sums over the modes are given whether or not the crystal survives to each temperature, and leave out anharmonicity and thermal expansion.", "The sums also lack the part of the 4f electrons that are held in the core.", "An instability between the calculated wavevectors could be missed, as could a weak one to a uniform strain.", "The Debye temperature is that of a Debye spectrum with the same mean frequency, and can lie far from the usual one, which rests on the sound waves.", "The dispersion's lines are in the reciprocal axes of the conventional cell, and run from Γ up to the wave that doubles the primitive cell. A point with * is interpolated, which is least sure for the lowest branches, and can make a real mode imaginary. At ζ = 0 the longitudinal modes have their shift for that direction.", "Wavevectors q are in the reciprocal axes of the conventional cell.", "Our tests of these vibrations against measurement had no crystal with a partly filled 4f shell in the core.", "The remaining notes are on the crystal's structure and ground state.", "Tb is calculated as trivalent, with its 4f electrons held in the core, so their moment and levels are left out. Its PAW file is pslibrary's, regenerated with an added f projector that was set by agreement with VASP.", "Tb's filled 4f level can really lie above the anions' bands, and narrow the gap greatly.", "The gap in r²SCAN is usually too narrow, unless a real 4f level lies inside it."], "structure": {"cell": {"a": 5.217, "b": 12.321, "c": 6.674, "beta": 113.07}, "sites": [["Tb", "4e", 0.1386, 0.0516, 0.3], ["Mo", "4e", 0.422, 0.1432, 0.8706], ["O", "4e", 0.1931, 0.0657, 0.9614], ["O", "4e", 0.264, 0.6535, 0.4079], ["O", "4e", 0.3079, 0.2242, 0.2935], ["O", "4e", 0.495, 0.0693, 0.6644], ["F", "4e", 0.0453, 0.5987, 0.9622]], "relaxed_in": "r²SCAN", "starting_structure": "a calculated one from the Materials Project"}, "values": {"has_imaginary_modes": false, "highest_frequency_cm-1": 995, "optical_frequencies_at_gamma_cm-1": [47, 56, 82, 92, 97, 102, 105, 107, 109, 114, 122, 126, 128, 136, 142, 143, 145, 151, 159, 159, 161, 162, 167, 167, 177, 195, 195, 206, 206, 206, 219, 230, 232, 239, 240, 240, 243, 283, 288, 288, 294, 295, 311, 317, 317, 321, 327, 339, 347, 350, 360, 365, 373, 374, 381, 386, 393, 420, 420, 420, 421, 429, 434, 467, 471, 733, 734, 768, 770, 770, 812, 818, 820, 865, 868, 917, 943, 951, 957, 958, 994], "highest_longitudinal_frequency_at_gamma_cm-1": 995, "frequencies_at_zone_boundary_cm-1": {"q = (0, 1/2, 0)": [31, 31, 35, 35, 65, 65, 91, 91, 104, 104, 110, 110, 117, 117, 126, 126, 139, 139, 144, 144, 145, 145, 162, 162, 170, 170, 184, 184, 195, 195, 205, 205, 218, 218, 232, 232, 238, 238, 243, 243, 290, 290, 293, 293, 306, 306, 317, 317, 323, 323, 344, 344, 364, 364, 369, 369, 377, 377, 389, 389, 420, 420, 422, 422, 431, 431, 474, 474, 733, 733, 770, 770, 814, 814, 823, 823, 867, 867, 943, 943, 958, 958, 994, 994], "q = (1/2, 1/2, 0)": [60, 60, 81, 81, 82, 82, 92, 92, 102, 102, 105, 105, 114, 114, 130, 130, 141, 141, 148, 148, 157, 157, 170, 170, 179, 179, 184, 184, 193, 193, 203, 203, 224, 224, 232, 232, 237, 237, 258, 258, 278, 278, 284, 284, 299, 299, 305, 305, 331, 331, 345, 345, 354, 354, 365, 365, 380, 380, 386, 386, 423, 423, 430, 430, 441, 441, 456, 456, 746, 746, 753, 753, 807, 807, 840, 840, 875, 875, 926, 926, 959, 959, 974, 974], "q = (0, 1/2, 1/2)": [61, 61, 67, 67, 79, 79, 90, 90, 92, 92, 100, 100, 107, 107, 129, 129, 130, 130, 152, 152, 152, 152, 167, 167, 178, 178, 183, 183, 193, 193, 195, 195, 206, 206, 231, 231, 244, 244, 249, 249, 276, 276, 304, 304, 307, 307, 315, 315, 336, 336, 346, 346, 354, 354, 372, 372, 390, 390, 392, 392, 423, 423, 426, 426, 435, 435, 456, 456, 746, 746, 752, 752, 796, 796, 818, 818, 911, 911, 920, 920, 960, 960, 976, 976], "q = (1/2, 0, 0)": [62, 68, 70, 74, 82, 87, 96, 98, 100, 104, 108, 108, 111, 116, 121, 132, 137, 139, 141, 156, 160, 161, 163, 164, 177, 180, 185, 186, 193, 195, 206, 207, 219, 226, 229, 231, 236, 246, 255, 261, 276, 276, 282, 293, 298, 300, 304, 304, 326, 328, 341, 352, 353, 358, 361, 365, 376, 380, 384, 389, 421, 425, 428, 430, 441, 444, 450, 463, 746, 748, 748, 756, 803, 814, 833, 844, 873, 878, 920, 929, 955, 967, 970, 974], "q = (0, 0, 1/2)": [66, 66, 68, 68, 72, 72, 85, 85, 99, 99, 103, 103, 114, 114, 117, 117, 126, 126, 153, 153, 156, 156, 171, 171, 181, 181, 181, 181, 193, 193, 198, 198, 203, 203, 225, 225, 247, 247, 251, 251, 275, 275, 300, 300, 306, 306, 316, 316, 336, 336, 345, 345, 356, 356, 376, 376, 383, 383, 393, 393, 422, 422, 426, 426, 435, 435, 457, 457, 738, 738, 766, 766, 792, 792, 818, 818, 912, 912, 919, 919, 958, 958, 977, 977], "q = (1/2, 0, 1/2)": [67, 67, 85, 85, 90, 90, 97, 97, 99, 99, 106, 106, 120, 120, 131, 131, 143, 143, 146, 146, 167, 167, 174, 174, 178, 178, 185, 185, 201, 201, 205, 205, 210, 210, 220, 220, 234, 234, 244, 244, 285, 285, 294, 294, 305, 305, 319, 319, 332, 332, 337, 337, 361, 361, 372, 372, 377, 377, 393, 393, 411, 411, 420, 420, 432, 432, 469, 469, 724, 724, 777, 777, 812, 812, 831, 831, 895, 895, 911, 911, 957, 957, 964, 964], "q = (1/2, 1/2, 1/2)": [69, 69, 85, 85, 87, 87, 95, 95, 98, 98, 106, 106, 122, 122, 128, 128, 144, 144, 152, 152, 170, 170, 170, 170, 180, 180, 183, 183, 198, 198, 205, 205, 209, 209, 223, 223, 235, 235, 241, 241, 287, 287, 299, 299, 301, 301, 315, 315, 331, 331, 340, 340, 363, 363, 373, 373, 374, 374, 391, 391, 411, 411, 420, 420, 432, 432, 470, 470, 724, 724, 788, 788, 795, 795, 835, 835, 896, 896, 910, 910, 958, 958, 963, 963]}, "dispersion_cm-1": {"(ζ, 0, 0)": {"ζ = 0": [0, 0, 0, 47, 56, 82, 92, 97, 102, 105, 107, 109, 119, 122, 126, 128, 136, 142, 145, 145, 151, 159, 161, 162, 165, 167, 177, 195, 195, 204, 206, 206, 219, 219, 230, 232, 239, 240, 243, 258, 283, 288, 289, 294, 295, 311, 317, 317, 322, 327, 339, 347, 350, 360, 369, 373, 374, 383, 386, 393, 420, 420, 421, 429, 432, 434, 467, 471, 734, 751, 768, 770, 770, 812, 820, 823, 868, 917, 925, 943, 951, 957, 981, 994], "ζ = 1/4*": [42, 42, 60, 66, 66, 75, 89, 93, 101, 106, 107, 108, 116, 120, 126, 131, 135, 142, 144, 151, 151, 162, 166, 168, 169, 175, 178, 190, 197, 199, 200, 214, 214, 222, 228, 234, 239, 249, 251, 254, 275, 285, 286, 295, 297, 297, 304, 314, 328, 330, 342, 346, 357, 360, 364, 367, 375, 378, 387, 394, 420, 422, 428, 429, 431, 436, 465, 466, 739, 748, 755, 764, 799, 801, 819, 827, 896, 901, 914, 927, 957, 961, 975, 986], "ζ = 1/2": [62, 68, 70, 74, 82, 87, 96, 98, 100, 104, 108, 108, 111, 116, 121, 132, 137, 139, 141, 156, 160, 161, 163, 164, 177, 180, 185, 186, 193, 195, 206, 207, 219, 226, 229, 231, 236, 246, 255, 261, 276, 276, 282, 293, 298, 300, 304, 304, 326, 328, 341, 352, 353, 358, 361, 365, 376, 380, 384, 389, 421, 425, 428, 430, 441, 444, 450, 463, 746, 748, 748, 756, 803, 814, 833, 844, 873, 878, 920, 929, 955, 967, 970, 974]}, "(0, ζ, 0)": {"ζ = 0": [0, 0, 0, 47, 56, 82, 92, 97, 102, 105, 108, 109, 114, 122, 126, 128, 137, 142, 143, 145, 151, 159, 159, 162, 167, 167, 169, 177, 195, 203, 206, 207, 219, 219, 230, 232, 239, 240, 240, 246, 283, 288, 294, 295, 298, 317, 317, 320, 321, 327, 339, 347, 360, 363, 365, 373, 374, 381, 386, 393, 420, 420, 420, 423, 429, 434, 467, 480, 733, 734, 770, 770, 812, 818, 820, 824, 865, 868, 943, 944, 957, 958, 994, 995], "ζ = 1/4*": [16, 18, 34, 42, 49, 83, 93, 94, 99, 105, 108, 110, 113, 122, 126, 129, 137, 140, 143, 145, 148, 151, 161, 163, 165, 172, 176, 180, 193, 203, 203, 206, 218, 219, 231, 233, 238, 239, 241, 245, 285, 289, 293, 297, 298, 314, 317, 318, 322, 326, 341, 346, 361, 365, 365, 372, 375, 380, 386, 392, 420, 420, 421, 423, 430, 433, 469, 478, 733, 734, 770, 770, 812, 817, 822, 824, 866, 868, 943, 943, 957, 958, 994, 994], "ζ = 1/2": [31, 31, 35, 35, 65, 65, 91, 91, 104, 104, 110, 110, 117, 117, 126, 126, 139, 139, 144, 144, 145, 145, 162, 162, 170, 170, 184, 184, 195, 195, 205, 205, 218, 218, 232, 232, 238, 238, 243, 243, 290, 290, 293, 293, 306, 306, 317, 317, 323, 323, 344, 344, 364, 364, 369, 369, 377, 377, 389, 389, 420, 420, 422, 422, 431, 431, 474, 474, 733, 733, 770, 770, 814, 814, 823, 823, 867, 867, 943, 943, 958, 958, 994, 994]}, "(0, 0, ζ)": {"ζ = 0": [0, 0, 0, 47, 56, 82, 92, 97, 102, 105, 107, 109, 119, 122, 126, 128, 136, 142, 145, 146, 151, 159, 161, 162, 166, 167, 177, 190, 195, 195, 206, 206, 207, 219, 232, 238, 239, 240, 243, 253, 285, 288, 289, 294, 295, 311, 317, 317, 327, 339, 339, 347, 350, 360, 366, 373, 374, 381, 386, 393, 420, 420, 421, 429, 434, 434, 471, 474, 734, 766, 768, 770, 770, 812, 820, 825, 868, 910, 917, 943, 951, 957, 975, 994], "ζ = 1/4*": [35, 37, 56, 68, 73, 82, 82, 88, 93, 95, 108, 110, 115, 115, 117, 117, 138, 146, 150, 151, 152, 157, 160, 163, 168, 176, 177, 192, 193, 193, 200, 205, 206, 219, 221, 227, 241, 246, 252, 252, 283, 284, 290, 300, 304, 306, 314, 318, 327, 338, 344, 347, 353, 359, 367, 374, 381, 383, 390, 391, 419, 421, 425, 428, 433, 436, 464, 465, 733, 757, 765, 766, 780, 799, 819, 824, 889, 912, 916, 936, 955, 958, 975, 985], "ζ = 1/2": [66, 66, 68, 68, 72, 72, 85, 85, 99, 99, 103, 103, 114, 114, 117, 117, 126, 126, 153, 153, 156, 156, 171, 171, 181, 181, 181, 181, 193, 193, 198, 198, 203, 203, 225, 225, 247, 247, 251, 251, 275, 275, 300, 300, 306, 306, 316, 316, 336, 336, 345, 345, 356, 356, 376, 376, 383, 383, 393, 393, 422, 422, 426, 426, 435, 435, 457, 457, 738, 738, 766, 766, 792, 792, 818, 818, 912, 912, 919, 919, 958, 958, 977, 977]}}, "density_of_states": {"bin_width_cm-1": 50, "percent_of_modes": [1, 10, 13, 13, 11, 6, 9, 10, 7, 2, 0, 0, 0, 0, 2, 3, 4, 2, 3, 5]}, "mean_frequency_cm-1": 358, "mean_frequency_by_element_cm-1": {"Tb": 136, "Mo": 298, "O": 447, "F": 283}, "debye_temperature_of_the_mean_frequency_K": 686, "widest_gap_cm-1": 243, "branch_groups": [{"branches": 40, "range_cm-1": [0, 263], "kinetic_energy_percent": {"O": 40, "Tb": 29, "Mo": 20, "F": 11}}, {"branches": 20, "range_cm-1": [273, 396], "kinetic_energy_percent": {"O": 61, "F": 30}}, {"branches": 8, "range_cm-1": [409, 480], "kinetic_energy_percent": {"O": 78, "F": 19}}, {"branches": 16, "range_cm-1": [723, 995], "kinetic_energy_percent": {"O": 85, "Mo": 15}}], "zero_point_energy_meV_per_atom": 66.5, "vibrational_free_energy_meV_per_atom": {"50 K": 66, "100 K": 64, "200 K": 53, "298 K": 34, "600 K": -60, "1000 K": -240}, "vibrational_entropy_J_per_K_mol_atoms": {"50 K": 1.8, "100 K": 6.2, "200 K": 15.0, "298 K": 22.0, "600 K": 36.9, "1000 K": 48.9}, "isochoric_heat_capacity_J_per_K_mol_atoms": {"50 K": 3.8, "100 K": 9.4, "200 K": 15.9, "298 K": 19.1, "600 K": 22.9, "1000 K": 24.1}, "isochoric_specific_heat_at_298_K_J_per_g_K": 0.396, "mean_on_site_force_constant_N_per_m": {"Tb": 223, "Mo": 946, "O": 263, "F": 104}, "rms_displacement_along_one_axis_at_298_K_Å": {"Tb": 0.075, "Mo": 0.077, "O": 0.104, "F": 0.11}, "rms_displacement_along_one_axis_at_0_K_Å": {"Tb": 0.032, "Mo": 0.034, "O": 0.061, "F": 0.063}, "rms_displacement_by_axis_at_298_K_Å": {"Tb": {"a": 0.075, "b": 0.079, "c": 0.069}, "Mo": {"a": 0.079, "b": 0.071, "c": 0.076}, "O": {"a": 0.108, "b": 0.104, "c": 0.104}, "F": {"a": 0.112, "b": 0.099, "c": 0.096}}}, "ground_state": {"method": "r²SCAN", "program": "our DFT code", "energy_above_hull_meV_per_atom": 0, "magnetic_order_without_4f_moments": "none"}, "notes_on_the_results": {"notes": ["The zone's boundary is listed only where a wave doubles the cell. The softest mode there has 49% of its kinetic energy on Tb, 28% on Mo and 17% on O, and moves the atoms mostly along c."]}, "run_times": {"this_property": ["Our DFT code, r²SCAN single point (28 atoms, 48 k-points): 26 s on 4 vCPUs (AMD EPYC).", "Our DFT code, r²SCAN single point, 189 runs: from 14 s (28 atoms, 48 k-points) to 64 s (56 atoms, 24 k-points) on 16 vCPUs, summing to 1.9 h.", "Our DFT code, r²SCAN DFPT permittivity and Born charges with their ground state (28 atoms, 24 k-points): 1.8 min on 16 vCPUs (AMD EPYC).", "phonopy, phonon spectrum and thermal properties from given force constants (28 atoms): 8 s on 4 vCPUs (AMD EPYC).", "phonopy, phonon density of states from given force constants (28 atoms): 4 s on 4 vCPUs (AMD EPYC).", "phonopy, phonon dispersion from given force constants (28 atoms): 2 s on 4 vCPUs (AMD EPYC).", "Together these used 31 vCPU-hours."]}}